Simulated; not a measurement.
{"formula": "TlTaOBr4", "space_group": "C2", "property": "one free layer's structure and bands, and the energy to peel it off the crystal", "method": {"name": "r²SCAN+rVV10, with HSE06 for the gap that is marked so", "program": "dft", "known_error": "In our tests its exfoliation energies lay within the wide scatter of measurements for three crystals and 35% under the one measurement for a fourth, the gaps of 11 monolayers were on average a fifth narrower than tunnelling spectra give on a substrate (which itself narrows them), and the ionisation energies of three dichalcogenides were within 0.15 eV of the usual values on a substrate, so that with the narrow gaps their affinities came out 0.4 to 0.6 eV too large, while wide-gap BN's ionisation energy was 1.5 eV too small. Those tests were all without HSE06."}, "notes": ["X lies along the layer's a, and Y along its b.", "The layer's other figures leave out spin–orbit coupling.", "The shortest contact between the crystal's layers is Br–Br.", "The layer was relaxed with about 14 Å of vacuum between its images, keeping its symmetry, and wasn't tested for distortions or unstable vibrations. Its cell is converged to about 0.3% by its stress, with any steps made between relaxations in fixed cells.", "The space group and the ground state are the bulk crystal's, as are the sizes of the errors in the later notes, though their warnings about the method hold for the layer too.", "The remaining notes are on the crystal's structure and ground state.", "The gap of a halide in r²SCAN+rVV10 is typically 25 to 35% too narrow, by our tests."], "caution": "Some of these results are doubtful; see the notes after them.", "values": {"exfoliation_energy_meV_per_Å2": 15.2, "exfoliation_energy_meV_per_atom": 65, "layer_band_gap_eV": 1.86, "layer_gap_is_direct": false, "layer_least_direct_gap_eV": 2.28, "layer_valence_top_at": "Y", "layer_conduction_bottom_at": "X", "layer_band_gap_hse06_eV": 2.36, "layer_band_gap_with_spin_orbit_eV": 1.78, "layer_ionisation_energy_eV": 6.88, "layer_electron_affinity_eV": 5.03, "layer_magnetic_order": "none", "layer_thickness_between_outermost_nuclei_Å": 3.62, "layer_strain_when_freed_percent": {"least": -0.2, "greatest": -0.1}, "layer_spacing_in_the_crystal_Å": 6.27, "shortest_contact_between_layers_Å": 3.73}, "structure": {"free_layer": {"layer_group_in_its_standard_setting": "pm2m", "cell": {"a": 3.878, "b": 7.692, "gamma": 90.0}, "columns": ["element", "x", "y", "height_Å"], "atoms": [["Tl", 0.238, 0.0, 0.0], ["Ta", 0.762, 0.5, 0.0], ["O", 0.2388, 0.5, 0.0], ["Br", 0.7327, 0.2672, -1.81], ["Br", 0.7327, 0.7328, -1.81], ["Br", 0.7327, 0.2672, 1.81], ["Br", 0.7327, 0.7328, 1.81]], "relaxed_in": "r²SCAN+rVV10"}, "bulk_crystal": {"cell": {"a": 13.166, "b": 3.88, "c": 7.711, "beta": 107.64}, "sites": [["Tl", "2a", 0, 0, 0], ["Ta", "2b", 0, 0.4738, 0.5], ["O", "2b", 0, 0.9977, 0.5], ["Br", "4c", 0.1413, 0.5045, 0.3373], ["Br", "4c", 0.146, 0.504, 0.8059]], "relaxed_in": "r²SCAN+rVV10", "starting_structure": "a calculated one from the Open Quantum Materials Database"}}, "ground_state": {"method": "r²SCAN+rVV10", "program": "dft", "energy_above_hull_meV_per_atom": 0, "magnetic_order": "none"}, "notes_on_the_results": {"notes": ["Where the edges lie is less sure than the gap, since other valleys may come close.", "In HSE06, by the DFT code, at the same positions and without spin–orbit coupling, the layer's gap is 2.36 eV, indirect by 0.48 eV. The crystal's gap in HSE06 is 2.16 eV.", "In the DFT code's r²SCAN+rVV10, the layer's gap is 1.78 eV with spin–orbit coupling and 1.86 eV without."]}, "run_times": {"this_property": ["r²SCAN+rVV10 single point, 8 runs (7 atoms): from 8 s to 11 s (both of those: 90 k-points) on 4 vCPUs (AMD EPYC), summing to 70 s.", "r²SCAN+rVV10 relaxation in a fixed cell, 4 runs (7 atoms, 18 k-points, cell with vacuum): from 12 s (4 steps) to 21 s (5 steps) on 4 vCPUs (AMD EPYC), summing to 62 s.", "r²SCAN+rVV10 single point with band energies, 4 runs (7 atoms, 18 k-points, bands at 46 k-points, cell with vacuum): 9 to 13 s each on 16 vCPUs (AMD EPYC), summing to 44 s.", "HSE06 single point with band energies (7 atoms, 24 k-points, bands at 3 k-points, cell with vacuum): 16 s on 32 vCPUs (AMD EPYC).", "HSE06 single point with band energies (7 atoms, 60 k-points, bands at 2 k-points): 17 s on 16 vCPUs (AMD EPYC).", "r²SCAN+rVV10+SOC single point with band energies (7 atoms, 12 k-points, bands at 13 k-points, cell with vacuum): 11 s on 16 vCPUs (AMD EPYC).", "Together these used 37 vCPU-minutes."]}}